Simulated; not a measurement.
{"formula": "In2TaCl6", "space_group": "I4/mmm", "property": "magnetic ground state among collinear orders", "method": {"name": "r²SCAN+rVV10", "program": "dft", "known_error": "On insulators without a U in our tests, it told rightly whether a magnet has a net moment or is an antiferromagnet in 124 of 135, missed measured ordered moments by 0.4 μB on average, and gave an order to 9 of 22 that really have none. Its competing phases and elements may have used any of our builds. Put on one zero, their energies agreed within 0.13 meV per atom in nine of ten, but about one magnetic run in fifty ended in another state."}, "notes": ["The moments are spins alone, and a site's is that within a sphere whose radius is about 0.4 of its atom's shortest bond. That holds only a third to three quarters of a 4d or 5d ion's spin.", "The values with spin–orbit coupling rest on a further run, with no atom moved and the spins started along c. All the others leave it out.", "Without a U, the gap in r²SCAN+rVV10 of a compound with moments on an open d shell can be several times too narrow.", "The magnetic orders were compared without spin–orbit coupling, which is strong on Ta, and can change which is lowest."], "caution": "Some of these results are doubtful; see the notes after them.", "structure": {"cell": {"a": 7.196, "c": 9.153}, "sites": [["In", "4d", 0, 0.5, 0.25], ["Ta", "2a", 0, 0, 0], ["Cl", "4e", 0, 0, 0.2575], ["Cl", "8h", 0.2386, 0.2386, 0]], "relaxed_in": "r²SCAN+rVV10", "starting_structure": "a calculated one, made by putting other elements into a structure from the Materials Project or the Crystallography Open Database and relaxing it with the learned potential PET-OMat"}, "values": {"magnetic_order": "antiferromagnetic", "kind_of_order_is_decided_in_this_method": true, "net_moment_μB_per_formula_unit": 0.0, "site_moments_μB": {"Ta": [0.52, -0.52]}, "with_spin_orbit": {"sizes_of_spin_moments_μB": {"Ta": 0.5}}, "without_it_on_the_same_k_points": {"sizes_of_spin_moments_μB": {"Ta": 0.52}}, "list_of_orders": [{"order": "parallel spins", "energy_meV_per_magnetic_atom": 0}, {"order": "the ground state's order (spins opposed in 2/3 of the Ta–Ta pairs at 6.92 Å)", "energy_meV_per_magnetic_atom": 2.6}, {"order": "spins opposed in half of the Ta–Ta pairs at 6.92 Å", "energy_meV_per_magnetic_atom": 7.3}, {"order": "no moments", "energy_meV_per_magnetic_atom": 152}]}, "ground_state": {"method": "r²SCAN+rVV10", "program": "dft", "energy_above_hull_meV_per_atom": 46}, "notes_on_the_results": {"notes": ["By their coarse meshes of k-points, the list's energies can be several meV off.", "The crystal's relaxation began in space group Fm-3m with 9 atoms in the primitive cell, and didn't keep that symmetry.", "Spins are opposed in all of the Ta–Ta pairs at 6.84 Å and in none at 7.20 Å. The spins form alternating (001) layers, 4.6 Å apart. In the usual cubic axes of the undistorted crystal, they are (100) layers. With its spins parallel, the net moment is 1.00 μB per formula unit, which counts the spin outside the spheres too.", "This is the lowest state found from eight collinear starts. The list's distances and energies, per Ta, are from rougher runs with fewer k-points, on the structure to which parallel spins first relaxed. With the two compared states relaxed and with the full k-points, this state lies 3.1 meV per Ta below parallel spins.", "The starting structure's symmetry leaves electrons in a partly filled degenerate level, which this order's lower symmetry splits. Parallel spins weren't found with the same distortion, so the small difference between the two may hold more than a coupling of the spins."]}}